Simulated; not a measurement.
{"formula": "ZnP2", "space_group": "P2_1/c", "property": "point defect", "of": {"defect": "Ge on P's site", "site": ["P", "4e", 0.0766, 0.744, 0.8948]}, "method": {"name": "r²SCAN supercell at one k-point, searched from several starting structures in PBEsol, corrected for its size, and set against HSE06's band edges, with the energies of the states that are stable or nearly so from a larger supercell of 96 atoms", "program": "VASP 6.6.1, with our DFT code for the band edges and the permittivity, and pydefect 0.10.1 for the correction", "known_error": "Twenty-four acceptors' levels were 0.26 eV from measured ones on average, and mostly too deep; formation energies were 0.5 eV off for Schottky and Frenkel pairs, nearly all in halides, and a like calculation of neutral oxygen vacancies was 0.8 eV off; those tests had no larger supercell, with which 21 acceptors' error fell from 0.22 to 0.16 eV."}, "notes": ["Only the nearest neighbours are listed, so longer bonds may be left out. An element's sites are numbered in the order in which the structure lists them."], "caution": "Some of these results are doubtful; see the notes after them.", "structure": {"cell": {"a": 8.811, "b": 7.264, "c": 7.533, "beta": 102.34}, "sites": [["Zn", "4e", 0.082, 0.2471, 0.3945], ["Zn", "4e", 0.3923, 0.5962, 0.2243], ["P", "4e", 0.0766, 0.744, 0.8948], ["P", "4e", 0.2351, 0.5191, 0.44], ["P", "4e", 0.242, 0.5157, 0.9282], ["P", "4e", 0.3756, 0.573, 0.7165]], "relaxed_in": "r²SCAN", "starting_structure": "a calculated one from the Materials Project"}, "values": {"host_band_gap_eV": 1.45, "stable_charges": [0, -1], "further_charges_may_be_stable": true, "transition_levels": [{"charges": "0/-1", "above_valence_band_eV": 0.97, "below_conduction_band_eV": 0.47}], "formation_energy_with_fermi_level_at_valence_band_top_eV": {"0": 0.9, "-1": 1.88}, "formation_energy_with_fermi_level_in_mid_gap_eV": 0.9, "growth_for_these_energies": {"favours_the_defect": "most", "chemical_potentials_from_elements_at_0_K_eV": {"Ge": -0.17, "P": -0.4}, "in_equilibrium_with": ["solid Zn₃P₂ from the Materials Project", "solid ZnGeP₂ from the Materials Project"]}, "unpaired_electrons": {"0": 1, "-1": 0}, "capture_of_a_carrier": {"charge_before": -1, "captures": "hole", "zero_phonon_line_eV": 0.97, "relaxation_energy_eV": 0.14, "mean_phonon_energy_meV": 30, "huang_rhys_factor": 4.8, "classical_barrier_to_nonradiative_capture_eV": 1.21, "emission_peak_if_radiative_eV": 0.83, "emission_width_at_300_K_eV": 0.21}}, "ground_state": {"method": "r²SCAN", "program": "our DFT code", "energy_above_hull_meV_per_atom": 0, "magnetic_order": "none"}, "notes_on_the_results": {"notes": ["Charges from +1 to −1 were calculated, in a supercell of 48 atoms whose images lie 10.3 Å apart. There, at one mean-value k-point, away from Γ, VASP relaxed 28 defect structures with PBEsol, and then, with r²SCAN, the best at each charge that the defect held. A relaxation stops, often at its first step in the second functional, once it is predicted to gain under 4 meV more in the first or 8 meV in the second, and that gain is counted. One that runs out of steps may have up to 50 meV left. The size correction (after Kumagai and Oba) uses a static permittivity of 9.7 to 10.9 by axis. Each of three sites of P had its own search through the charges. The numbers here are for the site P1, on which the defect costs least in r²SCAN, to within 0.05 eV, at a charge of 0. Of the four sites that P has, only three were calculated.", "Aligned by the mean electrostatic potential, HSE06's valence-band top lies 0.29 eV below r²SCAN's, and its conduction-band bottom 0.17 eV above r²SCAN's, whose gap is 0.98 eV with the supercell's settings. Unless it is said below, a deep level stays put while those edges move, so its depth changes by that edge's shift.", "With r²SCAN, VASP also relaxed the states that are stable or nearly so in a larger supercell, of 96 atoms whose images lie 12.6 Å apart, and corrected them likewise. That changed their energies by −0.05 eV at +1, −0.03 eV at 0 and −0.02 eV at −1. The results include those changes, while the structures, the relaxation that follows a capture and any other state's energy are the first cell's. Counting from the valence-band top, the first cell alone gave (0/−1) at 0.96 eV.", "It isn't clear whether one of its orbitals shifts with a band edge from r²SCAN to HSE06, which leaves its donor level (between 1.04 and 1.45 eV below the conduction-band bottom) unsettled.", "At a charge of −1, it has 2 P at 2.31 to 2.34 Å and 2 Zn at 2.33 Å, where P had 2 P at 2.19 Å and 2 Zn at 2.33 Å. At a charge of 0, with one unpaired electron and 32% of the atoms' spin on one Ge, it has 2 P at 2.31 Å and 2 Zn at 2.42 Å, where P had 2 P at 2.19 Å and 2 Zn at 2.33 Å.", "At a charge of −1 the defect can capture a hole from the valence-band top, which frees 0.97 eV. The atoms then move, by 1.7 amu^½ Å in mass-weighted distance, and give 0.14 eV to phonons, so the emission peaks at 0.83 eV. By the forces that set off that motion, the phonons' mean energy is 30 meV, and so the Huang–Rhys factor is 4.8. That makes the band 0.15 eV wide at half its height in the cold, and 0.21 eV at 300 K. The two states' parabolas cross 1.2 eV up, which is the classical barrier to capture without light. Any error in HSE06's gap passes into these energies. Stiff modes rule the phonons' mean energy, so the Huang–Rhys factor is a lower bound. In our tests in GaN, this method's emission peaks were 0.15 to 0.9 eV too low.", "The levels on the other sites are only for information, and are from r²SCAN's energies in the first supercell, counted from HSE06's valence-band top. On P4 it costs 0.23 eV less in mid-gap, and has (0/−1) shallow, about 0.057 eV from the valence-band top by a hydrogen-like model. On P3 it costs 0.14 eV less in mid-gap, and has (0/−1) at 0.23 eV.", "These numbers aren't settled, and are only for information. With the Fermi level at the valence-band top, the formation energy came out at 1.08 eV at a charge of +1.", "Another form of this crystal is 1 meV per atom lower, so this one may be unstable to a distortion that this supercell can't hold.", "The remaining notes are on the crystal's structure and ground state.", "At its size, the gap in r²SCAN is typically 20 to 40% too narrow, by our tests, and can be under half the real one."]}, "run_times": {"this_property": ["Our DFT code, r²SCAN single point (24 atoms, 24 k-points): 12 s on 4 vCPUs (AMD EPYC).", "Our DFT code, HSE06 single point with band energies (24 atoms, 36 k-points, bands at 2 k-points): 2.0 min on 32 vCPUs (AMD EPYC).", "Our DFT code, r²SCAN single point with band energies (24 atoms, 40 k-points, bands at 4 k-points): 10 s on 16 vCPUs (AMD EPYC).", "Our DFT code, r²SCAN DFPT Γ-point phonons, permittivity and Born charges with their ground state (24 atoms, 54 k-points, 250-point k-mesh for the density and further k-points of its own for the field's response): 8.6 min on 16 vCPUs (AMD EPYC).", "pydefect, finite-size charge corrections, 30 runs: 2 to 4 s each on 4 vCPUs, summing to 75 s.", "Its runs, timed or not, include those on the perfect crystal, and any on an element, but not those behind its hull of competing phases."]}}